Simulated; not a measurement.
{"formula": "Tl3PuF7", "space_group": "Cm", "property": "orbital make-up of the electronic states", "method": {"name": "r²SCAN+U (U = 1 eV on Pu), with Löwdin's projections of the states", "program": "dft", "known_error": "We haven't tested it with a U on an f shell, and without a U another choice of orbitals often changes a share by 10 to 60% of itself, and typically moves a centre by 0.1 eV, or by 0.3 for an early metal's d and 0.7 for a metal's p."}, "notes": ["The DFT code projects the states on free atoms' orbitals, made orthogonal by Löwdin's method, and our own script averages over energy, so counts and shares are approximate.", "A shell's centre is the mean energy of the middle 80% of its filled states, over all its element's atoms, and its marks are the means around their 10% and 90% points. Its count includes its share of the bonds, so a formally empty shell has one too.", "What a shell has below the lowest energy that is counted, as in the 2s bands of N, O and F, is left out, so its count can be short.", "Energies are from the valence-band top, and states are counted down to −12 eV, or −17 for Tl 6s. A shell may have gaps between its marks, so its centre is a mean and needn't be a level. Weight in a distant band can pull a mark far out, and the centre too.", "The U lowers the filled states of the shell that it acts on and raises the empty ones, so these figures depend on its size.", "In reality the 5f states of Pu are much changed by spin–orbit coupling and by correlation, which are left out, so their figures are only a rough guide.", "The shares of the highest filled and the lowest empty state are means over any states that are degenerate with them. Those within 0.3 eV can differ, since a flatter band nearby can outweigh that state.", "The rest of the states lies in shells that aren't named, such as most elements' outer s, or in no orbital, as between the atoms. Most metals' empty p shells aren't projected on, so their neighbours' counts and shares take in part of that weight.", "The d shell of Pu is wide enough to take in part of the neighbours' states, so its weight in the filled states can be too high.", "These states are calculated without spin–orbit coupling, which would split Tl 6p.", "The remaining notes are on the crystal's structure and ground state.", "r²SCAN+U can choose the wrong magnetic order, or give one to a crystal that really has none."], "caution": "The crystal's structure or ground state is in some doubt; see the notes after the results.", "structure": {"cell": {"a": 8.512, "b": 8.435, "c": 7.029, "beta": 118.4}, "sites": [["Tl", "2a", 0, 0, 0], ["Tl", "4b", -0.0078, 0.2461, 0.5252], ["Pu", "2a", 0.5418, 0, 0.0615], ["F", "2a", 0.3975, 0, 0.2552], ["F", "2a", 0.629, 0, 0.8105], ["F", "2a", 0.8478, 0, 0.2337], ["F", "4b", 0.1335, 0.2746, 0.255], ["F", "4b", 0.3563, 0.177, 0.8461]], "relaxed_in": "r²SCAN+U (U = 1 eV on Pu)", "starting_structure": "a calculated one from the Alexandria database"}, "values": {"filled_shells": {"Tl 6s": {"electrons_per_atom": 1.8, "centre_eV": -2.11, "lower_mark_eV": -4.7, "upper_mark_eV": -0.4}, "Tl 6p": {"electrons_per_atom": 0.4, "centre_eV": -3.05, "lower_mark_eV": -4.4, "upper_mark_eV": -0.9}, "Pu 6d": {"electrons_per_atom": 1.2, "centre_eV": -3.96, "lower_mark_eV": -4.7, "upper_mark_eV": -2.8}, "Pu 5f": {"electrons_per_atom": 4.6, "centre_eV": -1.38, "lower_mark_eV": -3.5, "upper_mark_eV": -0.3}, "F 2p": {"electrons_per_atom": 5.5, "centre_eV": -2.98, "lower_mark_eV": -4.3, "upper_mark_eV": -1.7}}, "shares_within_0.3_eV_of_the_valence_band_top_percent": {"Pu 5f": 36, "F 2p": 34, "Tl 6s": 26, "Tl 6p": 1, "Pu 6d": 1, "the rest": 2}, "shares_within_0.3_eV_of_the_conduction_band_bottom_percent": {"Pu 5f": 91, "F 2p": 7, "the rest": 2}, "shares_of_the_highest_filled_state_percent": {"Tl 6s": 40, "F 2p": 38, "Pu 5f": 19, "Tl 6p": 1, "the rest": 1}, "shares_of_the_lowest_empty_state_percent": {"Pu 5f": 93, "F 2p": 5, "the rest": 2}, "other_spins_edge_below_the_valence_band_top_eV": 0.31, "other_spins_edge_above_the_conduction_band_bottom_eV": 0.93, "top_and_bottom_have_opposite_spins": false}, "ground_state": {"method": "r²SCAN+U", "program": "dft", "energy_above_hull_meV_per_atom": 9, "magnetic_order": "ferromagnetic", "kind_of_order_is_decided_in_this_method": false}, "notes_on_the_results": {"notes": ["The remaining notes are on the crystal's structure and ground state.", "The crystal's relaxation moved far from the starting structure.", "The ground state's moments on plutonium are the spins alone, without the orbital moments that spin–orbit coupling brings. The real moments on plutonium, and their order, may be quite different, or they may vanish.", "The magnetic order is undecided, since the lowest states are too close to rank with confidence.", "The gap depends on the order: in r²SCAN+U and on the same k-points, another state, with opposed spins and no net moment, has a gap that is 0.11 eV wider.", "An order of the f orbitals strains the crystal by up to 0.5% and shifts atoms by up to 0.07 Å, which is averaged out in the structure that is given.", "The electrons with a U may settle in several states, and this is the lowest that a search found in this cell."]}, "run_times": {"this_property": ["r²SCAN+U single point with density of states (11 atoms, 100 k-points, 900-point k-mesh for the density of states, spin-polarised): 85 s on 16 vCPUs (AMD EPYC)."]}}